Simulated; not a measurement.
{"material": "amorphous SiO₂/largely crystalline HfO₂ with an oxide layer of 50% Dy and 50% Lu", "family": "dipole layers between amorphous silica and largely crystalline hafnia", "design": {"dopant": "Lu", "codopant": "Dy", "share": 50}, "added_cations_1e14_per_cm2": {"Dy": 3.63, "Lu": 3.63}, "method": "Learned potentials made this structure. NEP89 quenched the two films, and PET-MAD relaxed them, and then, with every mass set to 25 u, melted the middle of the stack at 5000 K, held it at 3200 K for 4.5 ps, cooled it to 1400 K in 9 ps and then to 100 K, and relaxed it. r²SCAN in our DFT code at 500 eV (PAW, Γ point, dipole correction) then relaxed it for up to 12 steps, towards 0.12 eV/Å. Atoms tagged 0 stayed where the potentials put them, and those tagged 2 moved as one body. The undoped stacks' and crystalline oxides' values were calculated beforehand in our DFT code, with the same PAW files. A threshold shift is the vacuum step of a blank, which is the same stack with a layer of HfO₂, less this stack's. The learned potential is poor for open 4f shells, so it melted Y in place of Dy, and only the DFT relaxation tells the two apart. There Dy is trivalent, with its 4f electrons held in the core, so their levels are left out of the gap.", "check_against_measurements": "This method missed its check: for six elements, differences between mean shifts were 0.32 V off, where 0.25 was allowed and predicting no change gives 0.44. That supports a large change's direction, and not its size. The other quantities are unchecked. Measured with Dy alone, in other stacks: about −0.25 V from a 1 nm cap, of which an unknown share reached the interface (Van Elshocht et al., Journal of Vacuum Science and Technology B 27, 209, 2009). No measured shift was compared for Lu.", "limits": "There is no silicon channel, gate metal or fixed charge, and the layer was put at the interface by hand. The potentials have no explicit long-range electrostatics. PET-MAD's energies favour large dipoles more than r²SCAN's do, so it probably exaggerates differences between layers. The slab's free faces can set its gap. The melt's height is fixed by an assumed volume for each oxide, which the added thickness mostly repeats.", "note": "This is one small glass. Its step scatters from glass to glass by 0.6 to 1.2 V, depending on the layer, so only the mean of many is a prediction. A state's shares are as our DFT code divides it among the atoms, and another division would give other shares.", "caution": "Some of these results are doubtful; see the notes after them.", "zero_of_the_shifts": "The blank only adds HfO₂ to HfO₂, which should shift nothing, yet its vacuum step lies 0.26 ± 0.05 V from that of the stack with no layer, for an unknown cause. So the zero of these shifts is unsure by about that much, and those from the blank were mostly more negative than the measured ones.", "threshold_shift_of_all_cells_V": {"mean": -0.386, "standard_error": 0.072, "cells": 128, "mean_from_the_stack_with_no_layer": -0.121}, "r2SCAN": {"vacuum_step_hafnia_less_silica_eV": -1.175, "slab_gap_eV": 4.207, "highest_filled_state_shares": {"O": 0.86, "Si": 0.01, "Hf": 0.01, "Dy": 0.01, "Lu": 0.11}, "lowest_empty_state_shares": {"O": 0.39, "Si": 0.0, "Hf": 0.6, "Dy": 0.0, "Lu": 0.0}, "threshold_shift_V": -0.452, "largest_force_left_eV_per_angstrom": 0.092, "dopants": {"Dy": {"effective_coordination_number": 5.48, "oxygen_bond_angstrom": 2.266, "share_of_its_oxygens_on_Si": 0.65, "share_of_its_oxygens_on_Hf": 0.4}, "Lu": {"effective_coordination_number": 5.05, "oxygen_bond_angstrom": 2.175, "share_of_its_oxygens_on_Si": 0.68, "share_of_its_oxygens_on_Hf": 0.32}}, "Si_O_Si_bridges": 39, "oxygens_on_one_Si": 18, "O_O_bonds": 0}, "structure_from_the_learned_potentials": {"cell_angstrom": [10.5, 10.5, 29.0], "elements": "O O O Si O Si Si Si O O O O O O Si O Si Si O O O O O O Si O Si O O Si Si Si O Si O O O Si Si O O O O O O O O Si O O O Si O Si O O O O O O Si O Si O Si O Si O Si O Si O O O O O O O Hf O O O O O O Hf Hf Hf O Hf O Hf O O Hf O O O O O O O O O O Hf O O Hf O O O O Hf O Hf Hf O O O O Hf O Hf O O Hf O O O Hf Hf O O Hf Hf Hf Hf O Hf Hf O O Hf O Dy O O Dy O O Lu Lu O Lu O Lu Dy O Dy O O O O", "tags": "10100011111111100111100011000101010111110011101110101110000000100111000011211211212212221111122212121121122211221111222221211221111121222221222111111111111111111111", "positions_angstrom": [[5.716, 10.255, 9.495], [4.009, 0.845, 5.781], [8.928, 7.53, 16.372], [4.506, 9.771, 5.896], [3.148, 3.468, 6.248], [2.521, 4.906, 6.845], [2.614, 5.985, 9.535], [9.198, 2.977, 9.308], [2.268, 2.562, 11.735], [6.33, 6.992, 11.498], [6.095, 3.919, 12.329], [4.606, 8.908, 14.031], [9.818, 8.542, 10.389], [8.375, 4.086, 15.88], [2.071, 2.923, 16.331], [4.399, 2.02, 8.141], [7.486, 9.611, 6.088], [6.532, 3.634, 10.811], [0.239, 4.026, 12.288], [2.513, 10.437, 12.703], [8.469, 1.76, 17.126], [7.993, 0.663, 5.946], [10.472, 0.589, 6.331], [8.596, 8.468, 5.673], [4.898, 1.213, 9.53], [3.894, 6.49, 10.457], [9.773, 7.464, 6.229], [3.448, 8.718, 5.185], [9.188, 4.302, 8.359], [3.201, 1.263, 12.08], [3.411, 1.947, 6.844], [9.049, 0.314, 14.108], [0.634, 7.739, 5.34], [1.123, 3.534, 11.088], [2.069, 1.305, 7.502], [4.375, 1.682, 13.186], [1.808, 8.17, 15.163], [8.006, 2.479, 15.736], [7.358, 6.835, 12.769], [8.113, 3.281, 10.479], [2.666, 6.396, 6.137], [0.243, 10.16, 8.726], [9.441, 10.432, 12.504], [1.811, 4.846, 10.337], [8.242, 5.572, 13.133], [9.349, 5.873, 6.156], [5.823, 2.313, 10.222], [9.677, 8.905, 11.964], [1.629, 7.39, 9.386], [8.902, 1.745, 8.225], [6.095, 4.957, 9.894], [9.834, 4.478, 6.87], [0.476, 8.243, 12.658], [5.529, 6.436, 10.171], [0.177, 2.781, 9.966], [1.863, 9.152, 7.025], [10.144, 7.732, 7.806], [6.03, 9.548, 5.315], [9.42, 3.087, 6.065], [0.948, 4.583, 7.019], [9.185, 1.55, 6.624], [3.348, 5.159, 8.202], [4.962, 7.488, 14.719], [7.209, 9.273, 7.65], [2.166, 7.961, 5.911], [8.652, 5.872, 18.146], [0.298, 8.466, 9.084], [8.422, 8.087, 12.681], [1.078, 0.036, 7.386], [4.611, 9.432, 7.494], [5.838, 8.989, 8.448], [5.655, 7.423, 8.837], [4.177, 0.494, 16.233], [1.445, 1.507, 16.016], [1.682, 4.256, 23.763], [8.373, 3.917, 19.502], [6.011, 6.043, 18.301], [4.121, 0.747, 23.812], [10.085, 4.377, 18.233], [0.355, 5.889, 14.691], [1.717, 2.51, 21.806], [3.039, 2.837, 17.704], [1.681, 0.756, 23.759], [6.934, 7.751, 23.763], [3.052, 0.837, 19.543], [5.559, 4.25, 22.289], [0.31, 4.253, 22.287], [8.227, 5.999, 23.387], [0.904, 4.055, 16.639], [7.017, 2.426, 19.731], [0.633, 9.585, 17.947], [2.03, 6.045, 19.642], [3.114, 4.251, 19.774], [4.124, 4.249, 23.813], [5.558, 0.748, 22.29], [9.372, 0.752, 23.815], [3.141, 7.732, 19.897], [1.719, 9.501, 21.805], [5.813, 9.513, 18.202], [9.374, 4.251, 23.813], [2.915, 3.734, 15.195], [7.532, 10.35, 14.377], [9.69, 2.504, 21.997], [5.646, 2.429, 18.218], [6.454, 6.972, 14.177], [8.225, 9.499, 23.389], [9.695, 9.504, 21.999], [4.442, 2.499, 22.0], [7.349, 5.819, 19.766], [0.566, 4.433, 20.045], [6.969, 6.002, 21.804], [9.693, 6.002, 21.994], [0.568, 7.828, 20.067], [9.653, 7.748, 18.282], [5.8, 7.81, 20.143], [4.624, 7.763, 18.409], [8.224, 2.501, 23.39], [4.444, 9.498, 21.997], [6.97, 9.496, 21.806], [6.933, 4.253, 23.76], [1.683, 7.75, 23.757], [4.578, 0.633, 18.178], [1.72, 5.998, 21.801], [7.183, 9.475, 19.71], [8.316, 7.654, 19.86], [4.444, 5.999, 21.997], [0.308, 0.755, 22.29], [5.802, 0.685, 20.16], [3.226, 9.318, 17.981], [5.849, 4.245, 20.113], [1.894, 9.458, 19.648], [1.946, 2.545, 19.675], [9.375, 7.749, 23.81], [0.561, 0.592, 20.143], [0.31, 7.75, 22.285], [5.562, 7.748, 22.29], [2.974, 5.998, 23.385], [2.974, 2.501, 23.388], [4.124, 7.748, 23.814], [4.666, 4.306, 18.177], [2.975, 9.498, 23.387], [6.967, 2.5, 21.807], [6.93, 0.75, 23.76], [9.738, 0.681, 18.386], [3.383, 6.038, 17.924], [7.175, 6.02, 16.341], [3.72, 0.851, 10.579], [5.211, 7.552, 16.312], [2.156, 5.883, 15.81], [6.479, 2.282, 15.198], [10.151, 10.053, 15.021], [10.134, 7.888, 14.697], [2.023, 10.04, 16.199], [0.314, 2.449, 18.489], [9.686, 4.331, 13.949], [9.037, 1.988, 14.47], [5.505, 0.365, 14.545], [4.972, 3.688, 14.211], [0.702, 6.202, 18.046], [2.608, 8.359, 13.051], [5.37, 4.587, 16.285], [8.596, 9.495, 18.224], [8.334, 0.878, 19.818], [3.814, 6.436, 14.226]]}, "structure_after_r2SCAN": {"cell_angstrom": [10.5, 10.5, 29.0], "elements": "O O O Si O Si Si Si O O O O O O Si O Si Si O O O O O O Si O Si O O Si Si Si O Si O O O Si Si O O O O O O O O Si O O O Si O Si O O O O O O Si O Si O Si O Si O Si O Si O O O O O O O Hf O O O O O O Hf Hf Hf O Hf O Hf O O Hf O O O O O O O O O O Hf O O Hf O O O O Hf O Hf Hf O O O O Hf O Hf O O Hf O O O Hf Hf O O Hf Hf Hf Hf O Hf Hf O O Hf O Dy O O Dy O O Lu Lu O Lu O Lu Dy O Dy O O O O", "tags": "10100011111111100111100011000101010111110011101110101110000000100111000011211211212212221111122212121121122211221111222221211221111121222221222111111111111111111111", "positions_angstrom": [[5.707, 10.24, 9.505], [4.009, 0.845, 5.781], [8.77, 7.517, 15.845], [4.506, 9.771, 5.896], [3.148, 3.468, 6.248], [2.521, 4.906, 6.845], [2.587, 6.003, 9.517], [9.186, 2.966, 9.275], [2.25, 2.64, 11.566], [6.449, 6.837, 11.3], [6.11, 4.092, 12.134], [4.514, 8.992, 13.47], [9.531, 8.557, 10.154], [8.272, 4.031, 15.752], [1.836, 3.048, 15.679], [4.399, 2.02, 8.141], [7.486, 9.611, 6.088], [6.485, 3.622, 10.657], [0.054, 3.948, 12.114], [2.311, 10.536, 12.592], [7.983, 1.754, 16.922], [7.993, 0.663, 5.946], [10.472, 0.589, 6.331], [8.596, 8.468, 5.673], [4.848, 1.171, 9.504], [3.895, 6.459, 10.415], [9.773, 7.464, 6.229], [3.448, 8.718, 5.185], [9.188, 4.302, 8.359], [3.064, 1.271, 11.894], [3.411, 1.947, 6.844], [8.907, 0.332, 13.871], [0.634, 7.739, 5.34], [1.05, 3.55, 10.972], [2.069, 1.305, 7.502], [4.324, 1.702, 12.857], [1.77, 8.241, 14.65], [7.772, 2.468, 15.468], [7.346, 6.815, 12.644], [8.058, 3.241, 10.393], [2.666, 6.396, 6.137], [0.243, 10.16, 8.726], [9.183, 10.531, 12.228], [1.714, 4.901, 10.28], [8.184, 5.667, 13.378], [9.349, 5.873, 6.156], [5.733, 2.251, 10.277], [9.486, 9.024, 11.693], [1.612, 7.456, 9.451], [8.902, 1.745, 8.225], [6.008, 4.864, 9.652], [9.834, 4.478, 6.87], [0.374, 8.459, 12.26], [5.52, 6.344, 10.057], [0.185, 2.744, 9.847], [1.863, 9.152, 7.025], [10.144, 7.732, 7.806], [6.03, 9.548, 5.315], [9.42, 3.087, 6.065], [0.948, 4.583, 7.019], [9.185, 1.55, 6.624], [3.348, 5.159, 8.202], [4.767, 7.581, 14.206], [7.209, 9.273, 7.65], [2.166, 7.961, 5.911], [8.45, 5.918, 17.631], [0.247, 8.486, 9.069], [8.387, 8.077, 12.506], [1.078, 0.036, 7.386], [4.611, 9.432, 7.494], [5.838, 8.989, 8.448], [5.655, 7.423, 8.837], [3.965, 0.56, 15.724], [1.33, 1.634, 15.229], [1.436, 4.257, 23.156], [8.141, 3.922, 18.915], [5.808, 6.082, 17.722], [3.875, 0.748, 23.206], [9.81, 4.378, 17.576], [0.449, 6.015, 14.117], [1.471, 2.51, 21.199], [2.69, 3.043, 17.107], [1.435, 0.757, 23.152], [6.688, 7.751, 23.157], [2.786, 0.894, 18.933], [5.313, 4.251, 21.683], [0.065, 4.254, 21.68], [7.981, 6.0, 22.78], [0.546, 4.077, 15.875], [6.828, 2.395, 19.069], [0.435, 9.627, 17.404], [1.787, 6.033, 19.064], [2.9, 4.258, 19.264], [3.878, 4.25, 23.207], [5.312, 0.749, 21.684], [9.126, 0.753, 23.208], [2.882, 7.743, 19.333], [1.473, 9.502, 21.198], [5.62, 9.491, 17.603], [9.129, 4.252, 23.206], [2.721, 3.907, 14.618], [7.426, 10.329, 14.202], [9.444, 2.505, 21.39], [5.329, 2.441, 17.66], [6.301, 7.103, 13.877], [7.979, 9.5, 22.782], [9.449, 9.505, 21.393], [4.196, 2.5, 21.393], [7.122, 5.816, 19.188], [0.334, 4.396, 19.424], [6.723, 6.002, 21.197], [9.447, 6.002, 21.387], [0.33, 7.83, 19.473], [9.448, 7.756, 17.768], [5.559, 7.819, 19.572], [4.383, 7.774, 17.865], [7.978, 2.502, 22.783], [4.198, 9.499, 21.39], [6.724, 9.496, 21.2], [6.688, 4.254, 23.153], [1.437, 7.751, 23.15], [4.365, 0.594, 17.665], [1.474, 5.999, 21.194], [6.963, 9.46, 19.13], [8.082, 7.666, 19.316], [4.198, 6.0, 21.39], [0.062, 0.755, 21.683], [5.564, 0.678, 19.543], [3.024, 9.355, 17.446], [5.636, 4.238, 19.508], [1.687, 9.475, 19.062], [1.681, 2.608, 19.054], [9.129, 7.75, 23.203], [0.325, 0.628, 19.57], [0.065, 7.751, 21.678], [5.316, 7.749, 21.683], [2.729, 5.999, 22.779], [2.728, 2.501, 22.782], [3.878, 7.749, 23.207], [4.448, 4.332, 17.659], [2.729, 9.498, 22.781], [6.721, 2.5, 21.2], [6.685, 0.75, 23.153], [9.511, 0.663, 17.945], [3.166, 6.037, 17.422], [7.046, 6.004, 15.785], [3.568, 0.762, 10.413], [4.764, 7.584, 15.802], [2.204, 6.038, 15.28], [6.316, 2.34, 14.795], [10.077, 10.064, 14.684], [10.056, 7.871, 14.253], [1.798, 10.154, 15.591], [0.064, 2.442, 17.803], [9.785, 4.317, 13.92], [8.9, 1.967, 14.321], [5.397, 0.376, 14.176], [4.8, 3.704, 13.806], [0.492, 6.17, 17.449], [2.494, 8.406, 12.547], [5.176, 4.638, 15.771], [8.393, 9.495, 17.67], [8.111, 0.819, 19.379], [3.684, 6.536, 13.591]]}, "notes_on_the_results": {"known_limit": "Where our DFT code holds a lanthanide's 4f shell in the core, it uses pslibrary's PAW files with an added f projector. That projector was set by agreement with VASP, so a repeat in VASP isn't wholly independent. "}, "run_times": ["melt and quench of 2 cells with the learned potential PET-MAD, 64 runs (164 atoms): 3,044 to 5,144 s each on 4 vCPUs (AMD EPYC).", "r²SCAN relaxation in our DFT code, 128 runs (164 atoms): 127 to 1,263 s each on 16 vCPUs (AMD EPYC, Intel Xeon).", "HSE06 single point in our DFT code, 4 runs (164 atoms): 567 to 900 s each on 16 vCPUs (AMD EPYC)."]}